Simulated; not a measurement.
{"fragment": "CH2CHCC", "formula": "C4H3", "face": "Mo(111)", "about": "Part of a network of reactions for the thermal atomic layer deposition of Mo on itself. The slab was cut from the crystal at rev-vdW-DF2's lattice (a = 3.149 Å), and is 9.7 Å thick, with its lowest 50% of atoms held. In rev-vdW-DF2 its surface energy is 8% above that of the lowest face that was tried, (110). In rev-vdW-DF2's tests of this slab with Cl, CO and an adatom, a finer k-mesh than the energies' moved an energy of adsorption by up to 0.03 eV (1.5%), a wider cell (where the site was the same) by 0.010 eV (0.6%), and more held layers by 0.06 eV (3.7%), where the percentages are of those energies' mean size.", "method": "Plane-wave PAW DFT. rev-vdW-DF2 made the structures and vibrations, from starts that learned potentials proposed, and r²SCAN+rVV10, optB88-vdW and RPBE are single points on those structures. optB88-vdW is close kin to rev-vdW-DF2, so their agreement shows little, and RPBE has no dispersion, so it binds large fragments too weakly. A star marks what is adsorbed. Each fragment is alone in its cell on a clean face, where a film that grows is crowded and rough. Energies are electronic, with no zero-point energy unless they say so. The slab is Mo84, with its lowest 42 atoms held, in a cell of 1.20 nm² by 25 Å, with a dipole correction. Its k-mesh is 2×2 shifted for structures and 3×3 shifted for energies, which are extrapolated from a Gaussian smearing of 0.2 eV. Each energy had a search for lower electronic states. rev-vdW-DF2's also tested for a magnet, and the other methods have spin only where it found one. Free molecules and solids were relaxed in rev-vdW-DF2 too, in cells and meshes of their own, and each method has one cutoff for them and the slab. Atoms count as bonded within 1.22 times the sum of their covalent radii plus 0.1 Å, and hollows of different stacking aren't told apart. Wavenumbers are with the slab held still, so by the reduced mass the stretch of a bond to one of its atoms is too low, by up to about half where that atom is much the lighter.", "search": "The learned potential PET-MAD relaxed 112 starts, which were made by docking it at random sites. It then tried 64 changes to the lowest. Another learned potential relaxed 144 more starts. DFT relaxed 4 of the proposed structures.", "known_errors": ["Against 9 binding energies of H, O and small molecules on Ru, Rh and Ir, derived from measurements, the mean absolute error was 0.33 eV (29% of the mean size) in rev-vdW-DF2, 0.49 (43%) in r²SCAN+rVV10, 0.33 (29%) in optB88-vdW and 0.29 (25%) in RPBE. In rev-vdW-DF2, all of them were too strong. RPBE's error is mostly that of NH₃ and two alkanes, which it binds too weakly or not at all. In rev-vdW-DF2, 7 differences between them of over 0.2 eV (0.61 on average) were 25% off, and 100% had the right sign. So rev-vdW-DF2 missed our pass mark (0.2 eV and 25%, with differences under 50% off and 85% right in sign). Trends between faces are barely tested. No measured case had a halogen, a precursor or a large ligand, or was on Mo or a compound.", "A random 75 early fragments were searched again, about three times as hard and from another seed. In rev-vdW-DF2 that found a state over 0.1 eV lower (3% of a mean formation energy) in 6 of them, by at most 0.8 eV. The larger ones among them had had about 50 to 65 starts on PET-MAD, where later ones have 112."], "formation_energy_eV": {"reaction": "4 CH4(g) → CH2CHCC* + 6.5 H2(g)", "rev-vdW-DF2": 2.92, "r²SCAN+rVV10": 3.26, "optB88-vdW": 3.09, "RPBE": 4.38, "range": "1.46 eV, 43% of their mean size (0.34 eV without RPBE)", "signs": "agree"}, "in_rev-vdW-DF2": {"bonded": "C to 4 Mo (×2); C to 1 Mo; C to 2 Mo", "bonds_to_the_slab_Å": {"C1–Mo(s)": [2.11, 2.19, 2.2, 2.22], "C2–Mo(s)": [2.19, 2.49, 2.55, 2.58], "C3–Mo(s)": [2.18], "C5–Mo(s)": [2.32, 2.56]}, "own_bonds_Å": {"C1–C2": 1.44, "C2–C3": 1.44, "C3–H4": 1.09, "C3–C5": 1.47, "C5–H6": 1.12, "C5–H7": 1.1}, "bader_charge_e": -1.86, "bader_charges_e": {"C1": -0.92, "C2": -0.47, "C3": -0.18, "H4": 0.05, "C5": -0.33, "H6": -0.03, "H7": 0.03}, "work_function_eV": {"clean": 4.27, "with_it": 4.15}, "d_band_centre_of_the_bonded_atoms_when_clean_eV": -0.17, "largest_move_of_a_slab_atom_Å": 0.13, "wavenumbers_cm-1": "160 222 233 302 346 406 432 470 561 597 683 842 901 984 1053 1189 1292 1346 2705 3025 3039", "poses_and_their_eV_above_it_on_the_structures_mesh": [["C to 4 Mo (×2); C to 1 Mo; C to 2 Mo", 0.0], ["C to 4 Mo (×2); C to 1 Mo; C to 2 Mo", 0.02], ["C to 4 Mo (×2); C to 1 Mo (×2)", 0.11], ["C to 4 Mo; C to 3 Mo; C to 2 Mo (×2)", 0.12]], "structure_Å": "C1 0.00 0.00 0.45; C2 0.99 -0.94 0.92; C3 2.07 -0.57 1.80; H4 2.44 -1.28 2.54; C5 2.59 0.80 1.71; H6 1.80 1.59 1.66; H7 3.35 1.09 2.44; Mo(s) 0.97 -0.19 -1.52; Mo(s) -1.74 0.30 -0.71; Mo(s) -0.68 -2.08 0.08; Mo(s) 0.05 2.15 0.04; Mo(s) 1.80 -2.68 -0.66; Mo(s) 3.40 -0.63 0.07; Mo(s) 2.69 1.78 -0.65"}, "run_times": ["a search for a fragment's poses with the learned potential PET-MAD (91 atoms): 378 s on 16 vCPUs (AMD EPYC).", "relaxations with a learned potential, and not DFT (91 atoms): 15 s on one shared H100.", "rev-vdW-DF2 relaxation of a slab, 5 runs (84 to 91 atoms): 71 to 550 s each on 16 vCPUs (AMD EPYC, Intel Xeon).", "rev-vdW-DF2 single point on a slab, with a search for lower electronic states, 3 runs (84 to 91 atoms): 55 to 929 s each on 16 vCPUs (AMD EPYC, Intel Xeon).", "r²SCAN+rVV10 single point on a slab, with a search for lower electronic states, 2 runs (84 to 91 atoms): 183 to 282 s each on 16 vCPUs (AMD EPYC).", "optB88-vdW single point on a slab, with a search for lower electronic states, 2 runs (84 to 91 atoms): 77 to 81 s each on 16 vCPUs (AMD EPYC, Intel Xeon).", "RPBE single point on a slab, with a search for lower electronic states, 2 runs (84 to 91 atoms): 160 to 168 s each on 16 vCPUs (Intel Xeon).", "rev-vdW-DF2 force constants of an adsorbate by finite differences in the DFT code, 2 runs (91 atoms): 319 to 1,548 s each on 16 vCPUs (AMD EPYC, Intel Xeon)."]}